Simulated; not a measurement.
{"formula": "Y6TiBi2", "space_group": "P-62m", "property": "plasma frequency and Fermi velocity", "method": {"name": "r²SCAN+rVV10", "program": "The DFT code and BoltzTraP2 26.3.1", "known_error": "In our tests on 28 metals, its plasma frequencies missed the measured ones by 13% in the median and were mostly too high, most of all in the magnets Fe and FeSn, at 1.7 and 2.6 times the measured."}, "notes": ["BoltzTraP2 interpolated the bands from 80 irreducible k-points. The sums over the Fermi surface are at 300 K, without spin–orbit coupling. The plasma frequency is Drude's, unscreened. All electrons are taken to have one mean free path λ, which isn't calculated. Correlations that make electrons heavier are left out.", "These are the figures of the magnetic order that is given, and can change much with that order.", "The remaining notes are on the crystal's structure and ground state.", "r²SCAN+rVV10 can give a metal moments that are too large, or that the real one lacks, and can choose the wrong order."], "structure": {"cell": {"a": 8.411, "c": 4.32}, "sites": [["Y", "3f", 0.4009, 0, 0], ["Y", "3g", 0.751, 0, 0.5], ["Ti", "1a", 0, 0, 0], ["Bi", "2d", "1/3", "2/3", 0.5]], "relaxed_in": "r²SCAN+rVV10", "starting_structure": "a calculated one from the Alexandria database"}, "values": {"plasma_frequency_eV": 1.53, "rms_fermi_velocity_1e5_m_per_s": 1.86, "resistivity_times_mean_free_path_1e-16_ohm_m2": 42.1, "lowest_plasma_frequency_eV": 1.21, "highest_plasma_frequency_eV": 2.02, "resistivity_times_mean_free_path_along_best_axis_1e-16_ohm_m2": 24.9, "resistivity_times_mean_free_path_along_worst_axis_1e-16_ohm_m2": 64.2, "spin_polarisation_of_current_percent": 12}, "ground_state": {"method": "r²SCAN+rVV10", "program": "dft", "energy_above_hull_meV_per_atom": 42, "magnetic_order": "ferromagnetic"}, "notes_on_the_results": {"notes": ["The plasma frequency is 1.21 eV in the ab plane and 2.02 along c, with a root mean square of 1.53.", "The resistivity times λ is 64.2 × 10⁻¹⁶ Ω m² in the ab plane and 24.9 along c, with a harmonic mean of 42.1.", "The mean plasma frequency is 1.15 eV for the majority spin and 1.01 eV for the minority spin, which add in squares. In these sums the two spins have 0.28 and 0.48 states per eV and atom, with root-mean-square velocities of 2.29 and 1.55 × 10⁵ m/s. With one relaxation time, the current's spin polarisation is 12%, in favour of the majority spin."]}, "run_times": {"this_property": ["r²SCAN+rVV10 single point with band energies, 3 runs (9 atoms, 432 k-points, spin-polarised): from 27 s (bands at 42 k-points) to 52 s (bands at 320 k-points) on 16 vCPUs (AMD EPYC), summing to 1.9 min.", "BoltzTraP2, band interpolation and Boltzmann transport, 2 runs (9 atoms, 12 bands): 4 s (42 irreducible k-points) and 4 s (80 irreducible k-points) on 4 vCPUs (Intel Xeon).", "Together these used 31 vCPU-minutes."]}}